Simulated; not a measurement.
{"material": "amorphous As₂₇Se₇₃", "nominal_atomic_percent": {"As": 27.0, "Se": 73.0}, "how_its_cells_were_made": "A learned potential (a NEP) cooled 6 melts of about 100 atoms (starting temperature 1200 K) at 0.7 K/ps, under 0.3 GPa, and another, PET-MAD, annealed them. VASP, in r²SCAN+rVV10 without spin, then relaxed each glass's atoms and volume at 0 K. The melts were cooled under a load, which was chosen to bring six trial glasses near their measured densities. So fast a quench leaves more disorder than a real glass has, and the composition may really crystallise or unmix.", "cell": "Number 5 of 6. One cell's values scatter about the glass's.", "atoms_in_the_cell": {"As": 26, "Se": 71}, "structure": {"method": "A learned potential's quench, last relaxed in r²SCAN+rVV10 by our DFT code.", "cubic_cell_side_angstrom": 14.139, "positions_angstrom": {"As": [[4.67, 8.0, 4.28], [6.93, 5.64, 6.43], [5.48, 0.32, 1.35], [4.1, 3.56, 2.6], [13.57, 4.35, 8.51], [6.58, 4.33, 13.35], [2.06, 0.31, 11.84], [9.62, 6.76, 8.83], [2.93, 1.93, 7.68], [10.93, 5.8, 14.13], [10.96, 13.46, 13.12], [6.67, 10.28, 0.45], [0.44, 5.89, 13.1], [3.0, 8.7, 7.71], [13.38, 2.73, 11.9], [9.61, 11.43, 9.95], [5.93, 7.66, 12.52], [6.46, 1.32, 6.94], [10.52, 1.39, 10.39], [3.06, 12.45, 8.58], [4.17, 3.23, 10.83], [10.74, 11.01, 3.49], [13.5, 0.19, 4.54], [8.24, 8.19, 3.1], [13.22, 3.94, 4.88], [9.97, 13.38, 5.72]], "Se": [[5.56, 8.15, 0.75], [1.87, 13.95, 7.15], [1.44, 8.35, 10.89], [12.89, 2.66, 6.91], [12.2, 11.4, 13.58], [11.84, 12.32, 9.69], [2.91, 8.82, 12.7], [0.19, 2.27, 3.56], [11.73, 11.73, 5.65], [11.83, 2.31, 0.61], [9.95, 9.0, 4.62], [1.55, 10.61, 8.03], [4.59, 2.3, 5.89], [4.69, 6.34, 6.13], [8.81, 12.36, 3.83], [12.37, 5.92, 12.14], [2.21, 13.51, 14.04], [7.09, 9.85, 12.28], [8.1, 2.29, 5.42], [0.14, 8.76, 1.2], [1.58, 10.12, 14.12], [6.66, 4.45, 8.51], [10.72, 9.73, 12.93], [10.59, 6.02, 4.64], [6.15, 13.18, 6.12], [7.87, 6.24, 12.47], [8.91, 9.75, 1.38], [6.11, 7.76, 9.47], [10.92, 9.42, 10.57], [6.67, 11.89, 7.99], [0.21, 7.18, 6.51], [7.47, 2.46, 3.15], [1.45, 8.36, 3.17], [13.81, 0.39, 12.19], [4.35, 2.31, 0.55], [1.95, 12.33, 10.72], [6.35, 4.51, 2.83], [9.91, 4.61, 7.72], [11.06, 8.27, 7.56], [11.76, 7.28, 2.85], [3.28, 11.82, 2.65], [4.33, 4.82, 9.01], [1.46, 6.0, 10.89], [6.49, 2.94, 11.33], [10.94, 3.84, 4.02], [8.76, 12.5, 13.06], [13.82, 12.96, 2.55], [3.11, 5.5, 1.57], [1.62, 6.06, 3.48], [8.39, 0.34, 9.97], [0.7, 2.85, 9.9], [10.87, 0.28, 1.2], [8.88, 11.06, 7.66], [6.6, 9.41, 4.41], [11.22, 0.9, 4.41], [4.26, 13.87, 3.38], [10.52, 3.74, 9.9], [7.69, 0.32, 12.24], [11.65, 0.27, 8.57], [13.25, 8.14, 8.37], [9.95, 3.58, 13.97], [4.38, 1.13, 9.41], [4.5, 13.0, 13.83], [3.54, 9.71, 5.6], [12.7, 5.53, 1.61], [1.35, 5.25, 7.32], [1.25, 11.68, 3.77], [4.72, 9.55, 9.29], [7.77, 7.79, 7.54], [4.43, 5.28, 13.07], [0.8, 3.53, 13.54]]}}, "density": {"method": "The volume that VASP's r²SCAN+rVV10 gave after the learned potential's quench.", "known_error": "It was about 4% under the measured density in 32 chalcogenide glasses and films.", "g_per_cm3": 4.44}, "thermal_conductivity": {"method": "Calculated by the harmonic theory of Allen and Feldman, in r²SCAN+rVV10 without spin, by our plane-wave PAW DFT code. That relaxed the cell's atoms again at its volume, to 0.003 eV/Å, and found its force constants by perturbation theory, at 300 eV and Γ. They were interpolated to 4×4×4 wavevectors, with the long-ranged forces of the Born charges. A mode's diffusivity sums its couplings to the others by the heat flux, and we gave that sum's delta function a Gaussian's standard deviation of 0.37 meV, which is four spacings of the lower half of the modes. The modes have Bose–Einstein statistics, and the structure is frozen at every temperature. Anharmonicity, the long free paths of sound waves, any electrons' heat and a film's interfaces are left out.", "known_error": "It usually reads low, and it failed its check on changes. For about 35 chalcogenide glasses and films at room temperature, it gave a median of about 0.75 of the measured value, and 0.6 to 1.15 for eight in ten. Most bulk selenides read about 0.7, as did Ge₂Sb₂Te₅, the best-measured film, while one laboratory's films and two Te-rich glasses mostly read high. It followed the changes among bulk Ge–Ga–Se glasses, but among like tellurides it did worse than assuming none. Other temperatures are unchecked, and many such glasses soften or crystallise below 600 K.", "at_300_k_w_per_m_k": 0.152, "along_x_y_and_z_at_300_k_w_per_m_k": [0.127, 0.173, 0.155], "by_temperature_w_per_m_k": {"100 K": 0.137, "150 K": 0.145, "200 K": 0.149, "250 K": 0.151, "300 K": 0.152, "400 K": 0.153, "500 K": 0.153, "600 K": 0.153}}, "dielectric_response": {"method": "Perturbation theory in r²SCAN+rVV10 by our DFT code, on one shifted k-point, with the ions' part from the harmonic modes at Γ. One soft mode can dominate that part in a cell.", "known_error": "These weren't checked against measurements, and defect levels in a quenched cell's gap can inflate them. In 99 chalcogenide cells the electronic constant was a median 6% above that of a method in VASP, and the static one 9%. In this cell, the program warned that the k-points may be too few for this response.", "electronic_dielectric_constant": 8.74, "static_dielectric_constant": 13.7, "mean_born_charges_e": {"As": 1.86, "Se": -0.68}}, "run_times": ["r²SCAN+rVV10 relaxation, perturbation theory with a field and Allen–Feldman sums in our DFT code (97 atoms): 1,183 s on 16 vCPUs (AMD EPYC)."]}